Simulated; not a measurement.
{"material": "PbTiO₃/CaZrO₃ on PbTiO₃(001)", "family": "junctions of perovskite oxides", "design": {"substrate": "PbTiO3", "face": "001", "first": "PbTiO3", "second": "CaZrO3"}, "junction": "PbTiO₃/CaZrO₃ on PbTiO₃(001)", "structure": "perovskite", "substrate": "PbTiO₃", "face": "(001)", "method": {"program": "dft", "version": "0.2.0 for most permittivities and relaxations of superlattices", "settings": "PAW at 520 eV. Each layer is relaxed in r²SCAN as a strained bulk crystal. Its band edges are those of a dielectric-dependent hybrid, which is PBE0 with its share of exact exchange set once to the inverse of the layer's electronic permittivity in r²SCAN. r²SCAN adds the shifts from a finer k-mesh and from spin–orbit coupling. The potentials at the atoms of an r²SCAN superlattice line up the two layers, whose middles are held while the interfaces relax, and the barriers are the mean of its two interfaces'."}, "check_against_measurements": {"summary": "The barrier for holes was compared with five measured junctions (Schafranek et al., 2011; Treske et al., 2015; Baniecki et al., 2017; Kim et al., 2019; Hoffmann et al., 2026), which are too few for a verdict. Two of the five are photoemission values that their authors think 0.3 and 0.4 eV too small, and two more junctions were left out since laboratories disagree. Its mean error was 0.58 eV in a value, more than the measured values' mean size of 0.34 eV, and 0.43 eV in a change between two junctions, which beats predicting no change (0.73 eV) only through one of the five. Two barriers calculated as 1.1 eV were measured as 0.16 and 0.30 eV, and one calculated as −0.54 eV as 0.15 eV. HSE06, which hadn't been chosen beforehand, did better on the same five, with 0.37 eV in a value and 0.16 eV in a change. The barrier for electrons did worse than predicting no change, with a mean error of 1.2 eV on six junctions, whose values were derived from valence offsets and gaps, or from tunnelling fits that their authors call underestimates (Kim et al., 2017 and 2019; Cho et al., 2021). Alloys and the gaps are unchecked.", "properties": {"barrier for holes": {"bar": "missed, with too few cases, an error in a change of 0.43 eV, against a bar of 0.35 and 0.73 for predicting no change, and an error in a value of 0.58 eV, against a bar of 0.17", "least_change_taken_as_resolved": "0.75 eV"}}, "failed": {"barrier for electrons": "an error in a change of 0.83 eV, against a bar of 0.13 and 0.27 for predicting no change"}}, "warnings": "An alloy is one small ordered cell, the interfaces are undoped, and the atoms don't vibrate. Whether a layer could be grown, or would relax its strain, separate or take another structure, is untested. Each bulk layer keeps a centre of inversion, so a ferroelectric is calculated unpolarised. The superlattice's free planes can polarise. In five junctions with a titanate, barring their moves in the plane changed the r²SCAN line-up by up to 0.05 eV. Relaxed in the DFT code's r²SCAN, eleven alloys' lattice constants lay from 0.1% below to 0.8% above the interpolated ones, so an alloy's strains can be out by that much. Two B cations in equal amounts are in rock-salt order, whose gap may be far from a random alloy's. The layers share an AO plane at one interface and a BO₂ plane at the other, and the barriers are the mean of the two. Those planes leave no charge even where the cations' valences differ, so any electron gas is left out.", "definitions": "The barrier for electrons is the second layer's conduction edge less the first's, and that for holes is the first's valence edge less the second's. Of the four methods, the last is the result, and the only one that the check against measurements speaks of. The substrate only sets the lattice in the plane. Strain is positive under tension, against a lattice that in an alloy is interpolated linearly between calculated ones.", "barriers_from_the_first_layer_into_the_second_eV": {"r²SCAN": {"electrons": 2.001, "holes": 0.675}, "HSE06": {"electrons": 1.922, "holes": 1.033}, "dielectric-dependent hybrid": {"electrons": 2.276, "holes": 1.456}, "that hybrid with spin–orbit coupling": {"electrons": 2.313, "holes": 1.441}}, "calculated_alignment": "straddling (type I)", "layers": [{"material": "PbTiO₃", "is_an_ordered_model_of_an_alloy": false, "strains_along_the_cell_vectors_in_the_plane_percent": [0.0, 0.0], "principal_strains_in_the_plane_percent": [-0.0, -0.0], "strain_along_the_growth_percent": -0.04, "mean_bonds_A": {"Ti–O": 1.969}, "mean_B_O_B_angles_degrees": {"in the plane": 175.1, "across the plane": 173.2}, "electronic_permittivity_r2scan": 7.59, "share_of_exact_exchange": 0.132, "orbitals_of_the_edges_r2scan": {"valence": {"O 2p": 0.735, "Pb 6s": 0.264}, "conduction": {"Ti 3d": 0.999}}, "gap_eV": {"r²SCAN": 1.869, "HSE06": 2.681, "dielectric-dependent hybrid": 2.5, "that hybrid with spin–orbit coupling": 2.467}, "structure_before_relaxing_A": {"symbols": ["O", "O", "O", "O", "O", "O", "O", "O", "O", "O", "O", "O", "Ti", "Ti", "Ti", "Ti", "Pb", "Pb", "Pb", "Pb"], "cell": [[5.564, 0.0, 0.0], [0.0, 5.564, 0.0], [0.0, 0.0, 7.869]], "positions": [[1.2519, 1.5301, -0.196717], [4.0339, 1.2519, 0.196717], [1.5301, 4.3121, -0.196717], [4.3121, 4.0339, 0.196717], [0.278211, 0.0, 1.96725], [2.503789, 2.782, 1.96725], [1.2519, 1.5301, 4.131217], [4.0339, 1.2519, 3.737783], [1.5301, 4.3121, 4.131217], [4.3121, 4.0339, 3.737783], [-0.278211, 0.0, 5.90175], [3.060211, 2.782, 5.90175], [0.0, 0.0, 0.0], [2.782, 2.782, 0.0], [0.0, 0.0, 3.9345], [2.782, 2.782, 3.9345], [2.782, 0.0, 1.96725], [0.0, 2.782, 1.96725], [2.782, 0.0, 5.90175], [0.0, 2.782, 5.90175]]}, "structure_after_relaxing_A": {"symbols": ["O", "O", "O", "O", "O", "O", "O", "O", "O", "O", "O", "O", "Ti", "Ti", "Ti", "Ti", "Pb", "Pb", "Pb", "Pb"], "cell": [[5.564, 0.0, 0.0], [0.0, 5.564, 0.0], [0.0, 0.0, 7.865504]], "positions": [[1.386644, 1.395378, 7.780727], [4.168644, 1.386622, 0.084777], [1.395356, 4.177378, 7.780727], [4.177356, 4.168622, 0.084777], [0.11745, 0.000307, 1.966376], [2.66455, 2.782307, 1.966376], [1.386644, 1.395378, 4.017528], [4.168644, 1.386622, 3.847975], [1.395356, 4.177378, 4.017528], [4.177356, 4.168622, 3.847975], [5.44655, -0.000307, 5.899128], [2.89945, 2.781693, 5.899128], [-0.0, 0.0, 0.0], [2.782, 2.782, 0.0], [-0.0, 0.0, 3.932752], [2.782, 2.782, 3.932752], [2.786169, -0.000458, 1.966376], [-0.004169, 2.781542, 1.966376], [2.777831, 0.000458, 5.899128], [0.004169, 2.782458, 5.899128]]}}, {"material": "CaZrO₃", "is_an_ordered_model_of_an_alloy": false, "strains_along_the_cell_vectors_in_the_plane_percent": [-1.89, -1.89], "principal_strains_in_the_plane_percent": [-1.89, -1.89], "strain_along_the_growth_percent": 1.25, "mean_bonds_A": {"Zr–O": 2.086}, "mean_B_O_B_angles_degrees": {"in the plane": 144.1, "across the plane": 146.1}, "electronic_permittivity_r2scan": 4.27, "share_of_exact_exchange": 0.234, "orbitals_of_the_edges_r2scan": {"valence": {"O 2p": 0.987, "Zr 4p": 0.01}, "conduction": {"O 2p": 0.036, "Zr 4d": 0.963}}, "gap_eV": {"r²SCAN": 4.545, "HSE06": 5.635, "dielectric-dependent hybrid": 6.232, "that hybrid with spin–orbit coupling": 6.221}, "structure_before_relaxing_A": {"symbols": ["O", "O", "O", "O", "O", "O", "O", "O", "O", "O", "O", "O", "Zr", "Zr", "Zr", "Zr", "Ca", "Ca", "Ca", "Ca"], "cell": [[5.564, 0.0, 0.0], [0.0, 5.564, 0.0], [0.0, 0.0, 8.112186]], "positions": [[1.2519, 1.5301, -0.202805], [4.0339, 1.2519, 0.202805], [1.5301, 4.3121, -0.202805], [4.3121, 4.0339, 0.202805], [0.2782, 0.0, 2.028046], [2.5038, 2.782, 2.028046], [1.2519, 1.5301, 4.258898], [4.0339, 1.2519, 3.853288], [1.5301, 4.3121, 4.258898], [4.3121, 4.0339, 3.853288], [-0.2782, 0.0, 6.084139], [3.0602, 2.782, 6.084139], [0.0, 0.0, 0.0], [2.782, 2.782, 0.0], [0.0, 0.0, 4.056093], [2.782, 2.782, 4.056093], [2.782, 0.0, 2.028046], [0.0, 2.782, 2.028046], [2.782, 0.0, 6.084139], [0.0, 2.782, 6.084139]]}, "structure_after_relaxing_A": {"symbols": ["O", "O", "O", "O", "O", "O", "O", "O", "O", "O", "O", "O", "Zr", "Zr", "Zr", "Zr", "Ca", "Ca", "Ca", "Ca"], "cell": [[5.564, 0.0, 0.0], [0.0, 5.564, 0.0], [0.0, 0.0, 8.120408]], "positions": [[1.078395, 1.700322, 7.658242], [3.860395, 1.081678, 0.462166], [1.703605, 4.482322, 7.658242], [4.485605, 3.863678, 0.462166], [0.579299, 0.216863, 2.030102], [2.202701, 2.998863, 2.030102], [1.078395, 1.700322, 4.522371], [3.860395, 1.081678, 3.598038], [1.703605, 4.482322, 4.522371], [4.485605, 3.863678, 3.598038], [4.984701, -0.216863, 6.090306], [3.361299, 2.565137, 6.090306], [-0.0, -0.0, 0.0], [2.782, 2.782, 0.0], [0.0, 0.0, 4.060204], [2.782, 2.782, 4.060204], [2.843495, -0.263823, 2.030102], [-0.061495, 2.518177, 2.030102], [2.720505, 0.263823, 6.090306], [0.061495, 3.045823, 6.090306]]}}], "superlattice": {"thicknesses_A": {"CaZrO₃": 22.3, "PbTiO₃": 25.6}, "atoms_held": [1, 3, 6, 8, 11, 14, 17, 20, 23, 26, 29, 31, 34, 36, 39, 42, 45, 48, 51, 53, 56, 59, 63, 66, 70, 73, 76, 79, 82, 85, 89, 92, 95, 98, 102, 105, 108, 111, 115, 118], "structure_before_relaxing_A": {"symbols": ["O", "O", "O", "O", "O", "O", "O", "O", "O", "O", "O", "O", "O", "O", "O", "O", "O", "O", "O", "O", "O", "O", "O", "O", "O", "O", "O", "O", "O", "O", "O", "O", "O", "Zr", "Zr", "Zr", "Zr", "Zr", "Zr", "Zr", "Zr", "Zr", "Zr", "Zr", "Ca", "Ca", "Ca", "Ca", "Ca", "Ca", "Ca", "Ca", "Ca", "Ca", "Ca", "O", "O", "O", "O", "O", "O", "O", "O", "O", "O", "O", "O", "O", "O", "O", "O", "O", "O", "O", "O", "O", "O", "O", "O", "O", "O", "O", "O", "O", "O", "O", "O", "O", "O", "O", "O", "O", "O", "O", "Ti", "Ti", "Ti", "Ti", "Ti", "Ti", "Ti", "Ti", "Ti", "Ti", "Ti", "Ti", "Ti", "Pb", "Pb", "Pb", "Pb", "Pb", "Pb", "Pb", "Pb", "Pb", "Pb", "Pb", "Pb", "Pb"], "cell": [[5.564, 0.0, 0.0], [0.0, 5.564, 0.0], [0.0, 0.0, 47.89401]], "positions": [[1.078395, 1.700322, 47.431844], [1.078395, 1.700322, 7.658242], [1.078395, 1.700322, 15.77865], [3.860395, 1.081678, 8.582574], [3.860395, 1.081678, 16.702982], [1.703605, 4.482322, 47.431844], [1.703605, 4.482322, 7.658242], [1.703605, 4.482322, 15.77865], [4.485605, 3.863678, 8.582574], [4.485605, 3.863678, 16.702982], [0.579299, 0.216863, 2.030102], [0.579299, 0.216863, 10.15051], [0.579299, 0.216863, 18.270918], [2.202701, 2.998863, 2.030102], [2.202701, 2.998863, 10.15051], [2.202701, 2.998863, 18.270918], [1.078395, 1.700322, 4.522371], [1.078395, 1.700322, 12.642779], [1.078395, 1.700322, 20.763187], [3.860395, 1.081678, 3.598038], [3.860395, 1.081678, 11.718446], [3.860395, 1.081678, 19.838854], [1.703605, 4.482322, 4.522371], [1.703605, 4.482322, 12.642779], [1.703605, 4.482322, 20.763187], [4.485605, 3.863678, 3.598038], [4.485605, 3.863678, 11.718446], [4.485605, 3.863678, 19.838854], [4.984701, 5.347137, 6.090306], [4.984701, 5.347137, 14.210714], [3.361299, 2.565137, 6.090306], [3.361299, 2.565137, 14.210714], [3.361299, 2.565137, 22.331122], [0.0, 0.0, -0.0], [0.0, 0.0, 8.120408], [0.0, 0.0, 16.240816], [2.782, 2.782, 8.120408], [2.782, 2.782, 16.240816], [0.0, 0.0, 4.060204], [0.0, 0.0, 12.180612], [0.0, 0.0, 20.30102], [2.782, 2.782, 4.060204], [2.782, 2.782, 12.180612], [2.782, 2.782, 20.30102], [2.843495, 5.300177, 2.030102], [2.843495, 5.300177, 10.15051], [2.843495, 5.300177, 18.270918], [5.502505, 2.518177, 2.030102], [5.502505, 2.518177, 10.15051], [5.502505, 2.518177, 18.270918], [2.720505, 0.263823, 6.090306], [2.720505, 0.263823, 14.210714], [0.061495, 3.045823, 6.090306], [0.061495, 3.045823, 14.210714], [0.061495, 3.045823, 22.331122], [1.386644, 1.395378, 24.212721], [1.386644, 1.395378, 32.078225], [1.386644, 1.395378, 39.943729], [4.168644, 1.386622, 24.382275], [4.168644, 1.386622, 32.247779], [4.168644, 1.386622, 40.113283], [4.168644, 1.386622, 0.084777], [1.395356, 4.177378, 24.212721], [1.395356, 4.177378, 32.078225], [1.395356, 4.177378, 39.943729], [4.177356, 4.168622, 24.382275], [4.177356, 4.168622, 32.247779], [4.177356, 4.168622, 40.113283], [4.177356, 4.168622, 0.084777], [0.11745, 0.000307, 26.263874], [0.11745, 0.000307, 34.129378], [0.11745, 0.000307, 41.994882], [2.66455, 2.782307, 26.263874], [2.66455, 2.782307, 34.129378], [2.66455, 2.782307, 41.994882], [1.386644, 1.395378, 28.315026], [1.386644, 1.395378, 36.18053], [1.386644, 1.395378, 44.046034], [4.168644, 1.386622, 28.145473], [4.168644, 1.386622, 36.010977], [4.168644, 1.386622, 43.876481], [1.395356, 4.177378, 28.315026], [1.395356, 4.177378, 36.18053], [1.395356, 4.177378, 44.046034], [4.177356, 4.168622, 28.145473], [4.177356, 4.168622, 36.010977], [4.177356, 4.168622, 43.876481], [5.44655, 5.563693, 22.331122], [5.44655, 5.563693, 30.196626], [5.44655, 5.563693, 38.06213], [5.44655, 5.563693, 45.927634], [2.89945, 2.781693, 30.196626], [2.89945, 2.781693, 38.06213], [2.89945, 2.781693, 45.927634], [0.0, 0.0, 24.297498], [0.0, 0.0, 32.163002], [0.0, 0.0, 40.028506], [2.782, 2.782, 24.297498], [2.782, 2.782, 32.163002], [2.782, 2.782, 40.028506], [2.782, 2.782, 0.0], [0.0, 0.0, 28.23025], [0.0, 0.0, 36.095754], [0.0, 0.0, 43.961258], [2.782, 2.782, 28.23025], [2.782, 2.782, 36.095754], [2.782, 2.782, 43.961258], [2.786169, 5.563542, 26.263874], [2.786169, 5.563542, 34.129378], [2.786169, 5.563542, 41.994882], [5.559831, 2.781542, 26.263874], [5.559831, 2.781542, 34.129378], [5.559831, 2.781542, 41.994882], [2.777831, 0.000458, 22.331122], [2.777831, 0.000458, 30.196626], [2.777831, 0.000458, 38.06213], [2.777831, 0.000458, 45.927634], [0.004169, 2.782458, 30.196626], [0.004169, 2.782458, 38.06213], [0.004169, 2.782458, 45.927634]]}, "structure_after_relaxing_A": {"symbols": ["O", "O", "O", "O", "O", "O", "O", "O", "O", "O", "O", "O", "O", "O", "O", "O", "O", "O", "O", "O", "O", "O", "O", "O", "O", "O", "O", "O", "O", "O", "O", "O", "O", "Zr", "Zr", "Zr", "Zr", "Zr", "Zr", "Zr", "Zr", "Zr", "Zr", "Zr", "Ca", "Ca", "Ca", "Ca", "Ca", "Ca", "Ca", "Ca", "Ca", "Ca", "Ca", "O", "O", "O", "O", "O", "O", "O", "O", "O", "O", "O", "O", "O", "O", "O", "O", "O", "O", "O", "O", "O", "O", "O", "O", "O", "O", "O", "O", "O", "O", "O", "O", "O", "O", "O", "O", "O", "O", "O", "Ti", "Ti", "Ti", "Ti", "Ti", "Ti", "Ti", "Ti", "Ti", "Ti", "Ti", "Ti", "Ti", "Pb", "Pb", "Pb", "Pb", "Pb", "Pb", "Pb", "Pb", "Pb", "Pb", "Pb", "Pb", "Pb"], "cell": [[5.564, 0.0, 0.0], [0.0, 5.564, 0.0], [0.0, 0.0, 47.89401]], "positions": [[1.158229, 1.738824, 47.796255], [1.078395, 1.700322, 7.658242], [1.082794, 1.690244, 15.746034], [3.860395, 1.081678, 8.582574], [3.84878, 1.081607, 16.693908], [1.713629, 4.431764, 47.80705], [1.703605, 4.482322, 7.658242], [1.687627, 4.475938, 15.773483], [4.485605, 3.863678, 8.582574], [4.471141, 3.873547, 16.714714], [0.516494, 0.201669, 2.086617], [0.579299, 0.216863, 10.15051], [0.567456, 0.257377, 18.253224], [2.278297, 2.938212, 2.035478], [2.202701, 2.998863, 10.15051], [2.186034, 2.967997, 18.250884], [1.094704, 1.663374, 4.553859], [1.078395, 1.700322, 12.642779], [0.948414, 1.840523, 20.733511], [3.810297, 1.022871, 3.63076], [3.860395, 1.081678, 11.718446], [3.883682, 1.149889, 19.818223], [1.679803, 4.441223, 4.527434], [1.703605, 4.482322, 12.642779], [1.790406, 4.601433, 20.479657], [4.517432, 3.809163, 3.630757], [4.485605, 3.863678, 11.718446], [4.436127, 3.932944, 19.871183], [4.963542, 5.334175, 6.107465], [4.984701, 5.347137, 14.210714], [3.375776, 2.553976, 6.098647], [3.361299, 2.565137, 14.210714], [3.171844, 2.77335, 22.363864], [0.005277, -0.0592, 0.100206], [0.0, 0.0, 8.120408], [-0.010454, 0.011415, 16.231482], [2.782, 2.782, 8.120408], [2.773954, 2.780964, 16.229842], [-0.031029, -0.003737, 4.100243], [0.0, 0.0, 12.180612], [0.021492, 0.013413, 20.252717], [2.802969, 2.769296, 4.097318], [2.782, 2.782, 12.180612], [2.715863, 2.7669, 20.261939], [2.801736, 5.310245, 1.975634], [2.843495, 5.300177, 10.15051], [2.833497, 5.292895, 18.287374], [5.506527, 2.54171, 1.975143], [5.502505, 2.518177, 10.15051], [5.462826, 2.546364, 18.306844], [2.701334, 0.258193, 6.081747], [2.720505, 0.263823, 14.210714], [0.07344, 3.043639, 6.08927], [0.061495, 3.045823, 14.210714], [-0.023965, 2.934751, 22.552164], [1.308633, 1.429826, 24.074675], [1.386644, 1.395378, 32.078225], [1.371836, 1.470402, 39.937958], [4.13943, 1.290996, 24.407397], [4.168644, 1.386622, 32.247779], [4.185417, 1.45476, 40.099662], [3.912958, 1.26639, 0.438379], [1.45234, 4.151188, 24.132005], [1.395356, 4.177378, 32.078225], [1.412269, 4.255422, 39.935529], [4.260582, 4.050258, 24.471149], [4.177356, 4.168622, 32.247779], [4.16972, 4.239009, 40.097304], [4.32214, 3.956463, 0.455875], [0.178479, -0.087717, 26.265195], [0.11745, 0.000307, 34.129378], [0.126272, 0.108864, 41.988154], [2.645698, 2.659462, 26.267513], [2.66455, 2.782307, 34.129378], [2.665082, 2.90061, 41.987351], [1.431867, 1.302168, 28.334099], [1.386644, 1.395378, 36.18053], [1.375967, 1.498745, 44.049241], [4.175953, 1.316045, 28.14683], [4.168644, 1.386622, 36.010977], [4.205161, 1.491927, 43.848168], [1.379686, 4.087331, 28.322167], [1.395356, 4.177378, 36.18053], [1.416338, 4.27922, 44.061524], [4.193646, 4.102458, 28.135654], [4.177356, 4.168622, 36.010977], [4.160491, 4.269054, 43.858957], [5.319565, 5.360029, 22.377096], [5.451721, 5.4878, 30.197741], [5.44655, 5.563693, 38.06213], [5.404022, 5.697858, 45.898258], [2.909643, 2.711917, 30.19756], [2.89945, 2.781693, 38.06213], [2.970486, 2.879367, 45.943845], [-0.003064, 0.111985, 24.275162], [0.0, 0.0, 32.163002], [-0.002179, -0.087181, 40.010247], [2.825317, 2.894194, 24.271017], [2.782, 2.782, 32.163002], [2.787716, 2.691579, 40.037789], [2.713444, 2.727622, 0.18567], [0.020584, 0.111026, 28.227679], [0.0, 0.0, 36.095754], [-0.012372, -0.09072, 43.932346], [2.791435, 2.891542, 28.226116], [2.782, 2.782, 36.095754], [2.803475, 2.682395, 44.010467], [2.800488, 5.771218, 26.301544], [2.786169, 5.563542, 34.129378], [2.769292, 5.351599, 41.975673], [5.590426, 2.987952, 26.296779], [5.559831, 2.781542, 34.129378], [5.586249, 2.584867, 41.972704], [2.770815, 0.08697, 22.410426], [2.792672, 0.153478, 30.216388], [2.777831, 0.000458, 38.06213], [2.757829, -0.182885, 45.872673], [0.0046, 2.936615, 30.216397], [0.004169, 2.782458, 38.06213], [0.00328, 2.633447, 45.855745]]}}, "run_times": ["r²SCAN relaxation of a strained layer in the DFT code, 4 runs (20 atoms): 33 to 79 s each on 16 vCPUs (AMD EPYC, Intel Xeon).", "r²SCAN bands and permittivity of a strained layer in the DFT code, 2 runs (20 atoms): 92 to 102 s each on 16 vCPUs (AMD EPYC, Intel Xeon).", "r²SCAN, HSE06, dielectric-dependent hybrid and spin–orbit levels of a strained layer in the DFT code, 2 runs (20 atoms): 105 to 115 s each on 16 vCPUs (AMD EPYC).", "r²SCAN relaxation of the superlattice (120 atoms): 909 s on 16 vCPUs (AMD EPYC)."]}